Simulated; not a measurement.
{"material": "amorphous In₉Se₉₁", "nominal_atomic_percent": {"In": 9.0, "Se": 91.0}, "how_its_cells_were_made": "A learned potential (a NEP) cooled 6 melts of about 100 atoms (starting temperature 1200 K) at 0.7 K/ps, under 0.3 GPa, and another, PET-MAD, annealed them. VASP, in r²SCAN+rVV10 without spin, then relaxed each glass's atoms and volume at 0 K. The melts were cooled under a load, which was chosen to bring six trial glasses near their measured densities. So fast a quench leaves more disorder than a real glass has, and the composition may really crystallise or unmix.", "cells": 6, "density": {"method": "The volume that VASP's r²SCAN+rVV10 gave after the learned potential's quench.", "known_error": "It was about 4% under the measured density in 32 chalcogenide glasses and films.", "g_per_cm3": 4.49}, "thermal_conductivity": {"method": "Calculated by the harmonic theory of Allen and Feldman, in r²SCAN+rVV10 without spin, by our plane-wave PAW DFT code. That relaxed each cell's atoms again at its volume, to 0.003 eV/Å, and found its force constants by perturbation theory, at 300 eV and Γ. They were interpolated to 4×4×4 wavevectors, with the long-ranged forces of the Born charges. Those forces are left out in cells 1, 2, 3 and 4, where the filled and empty levels at that k-point, which may be a defect's, lie within 0.5 eV, and the levels there are smeared by 0.05 eV. A mode's diffusivity sums its couplings to the others by the heat flux, and we gave that sum's delta function a Gaussian's standard deviation of 0.33 to 0.36 meV, which is four spacings of the lower half of the modes. The modes have Bose–Einstein statistics, and the structure is frozen at every temperature. Anharmonicity, the long free paths of sound waves, any electrons' heat and a film's interfaces are left out.", "known_error": "It usually reads low, and it failed its check on changes. For about 35 chalcogenide glasses and films at room temperature, it gave a median of about 0.75 of the measured value, and 0.6 to 1.15 for eight in ten. Most bulk selenides read about 0.7, as did Ge₂Sb₂Te₅, the best-measured film, while one laboratory's films and two Te-rich glasses mostly read high. It followed the changes among bulk Ge–Ga–Se glasses, but among like tellurides it did worse than assuming none. Other temperatures are unchecked, and many such glasses soften or crystallise below 600 K.", "numerical_tests": "In tests on about ten chalcogenide cells, another k-point moved the value at 300 K by up to 4%, and the recommended 500 eV by about 1% at most. Leaving out the Born charges' forces lowered it by 2 to 6%. VASP's force constants, with our own sum, gave 7% more in one cell. Twice the atoms moved GeSe₂'s by −1 ± 3%.", "cautions": ["Some of these results are doubtful; see the notes after them."], "at_300_k_w_per_m_k": 0.136, "its_standard_error_over_the_cells": 0.004, "by_cell_at_300_k_w_per_m_k": {"1": 0.127, "2": 0.147, "3": 0.14, "4": 0.126, "5": 0.143, "6": 0.132}, "thermal_diffusivity_at_300_k_mm2_per_s": 0.104, "by_temperature_w_per_m_k": {"100 K": 0.126, "150 K": 0.132, "200 K": 0.134, "250 K": 0.135, "300 K": 0.136, "400 K": 0.137, "500 K": 0.137, "600 K": 0.137}, "notes_on_the_results": {"cautions": ["In cell 4, some interpolated modes away from Γ are imaginary, and are left out."]}}, "minimum_thermal_conductivity": {"method": "Cahill and Pohl's formula, for comparison, with the speeds of sound from Voigt's averages of VASP's r²SCAN+rVV10 elastic constants. For those a learned potential proposed how the ions follow a strain.", "known_error": "It reads high. For about 35 chalcogenides, the value at 300 K was a median 1.3 times the measured one, and 1.1 to 2.1 for eight in ten. Such cells' Young's moduli average about 14% under the measured ones, so the speeds are probably a little low.", "longitudinal_and_transverse_speeds_km_per_s": [2.08, 1.1], "at_300_k_w_per_m_k": 0.24, "at_high_temperature_w_per_m_k": 0.24}, "thermodynamics": {"method": "Our harmonic sums over the same r²SCAN+rVV10 modes of our DFT code, at constant volume.", "known_error": "They weren't checked against measurements. They leave out anharmonicity, expansion, the glass transition and the configurational entropy.", "heat_capacity_j_per_g_k": {"100 K": 0.224, "150 K": 0.26, "200 K": 0.277, "250 K": 0.285, "300 K": 0.291, "400 K": 0.296, "500 K": 0.299, "600 K": 0.3}, "vibrational_entropy_at_300_k_j_per_k_and_mole_of_atoms": 44.5, "zero_point_energy_mev_per_atom": 23.7}, "vibrations": {"method": "Our sums over the same harmonic r²SCAN+rVV10 modes and Allen–Feldman diffusivities of our DFT code, with the cells pooled. A participation ratio is 1 where all atoms share a mode's energy equally.", "known_error": "They weren't checked against measurements. In four cells of various glasses, VASP's wavenumbers agreed within about 5 cm⁻¹ (root mean square). So small a cell describes the lowest band poorly, and overstates a localised mode's participation ratio.", "columns": ["per cent of the modes", "their mean diffusivity in mm²/s", "per cent of the conductivity at 300 K", "their mean participation ratio at Γ", "per cent of the infrared intensity at Γ, by the Born charges of cells 5 and 6"], "by_wavenumber_per_cm": {"0 to 20": [3.7, 0.373, 13.7, 0.42, 0.5], "20 to 40": [11.3, 0.245, 27.6, 0.49, 2.2], "40 to 60": [13.2, 0.176, 23.1, 0.49, 3.6], "60 to 80": [11.1, 0.13, 14.3, 0.45, 5.1], "80 to 100": [8.9, 0.095, 8.4, 0.38, 6.3], "100 to 120": [8.2, 0.065, 5.2, 0.31, 4.8], "120 to 140": [5.9, 0.036, 2.0, 0.19, 4.8], "140 to 160": [3.0, 0.014, 0.4, 0.09, 8.1], "160 to 180": [3.6, 0.018, 0.6, 0.09, 10.0], "180 to 200": [3.4, 0.015, 0.5, 0.09, 14.6], "200 to 220": [6.0, 0.02, 1.1, 0.12, 17.9], "220 to 240": [6.8, 0.023, 1.4, 0.15, 10.8], "240 to 260": [7.2, 0.015, 0.9, 0.12, 5.8], "260 to 280": [6.7, 0.009, 0.5, 0.08, 3.9], "280 to 300": [0.9, 0.001, 0.0, 0.03, 1.2], "300 to 320": [0.2, 0.0, 0.0, 0.02, 0.1], "320 to 340": [0.1, 0.0, 0.0, 0.02, 0.1]}}, "run_times": ["r²SCAN+rVV10 relaxation, perturbation theory and Allen–Feldman sums in our DFT code, 4 runs (98 to 104 atoms): 890 to 3,339 s each on 16 vCPUs (AMD EPYC).", "r²SCAN+rVV10 relaxation, perturbation theory with a field and Allen–Feldman sums in our DFT code, 2 runs (97 to 103 atoms): 1,005 to 1,342 s each on 16 vCPUs (AMD EPYC)."]}